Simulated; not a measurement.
{"formula": "AgAuAl2Te4", "space_group": "I-42m", "property": "large polarons", "method": {"name": "r²SCAN+rVV10, by Fröhlich's model and Feynman's solution of it, from the band masses, the Born charges and the vibrations at Γ, with the response to a field in r²SCAN", "program": "dft", "known_error": "In our tests on six simple semiconductors and halides, the electrons' coupling lay within 20% of the value that follows from measurements in five (listed by Devreese, arXiv:cond-mat/0004497) and was half of it in CuCl (whose measured phonon we took from memory), and holes, edges of d or f bands and compounds of Pb, Bi or Po weren't tested."}, "notes": ["Spin–orbit coupling is left out. Where an edge is made of the levels of Au or Te, other than s levels, it can change that carrier's mass severalfold, and the other values change with the mass.", "Masses are in electron masses, at the polar phonons' energy from each band edge, and α is the Fröhlich coupling. The model leaves out short-range forces, which can trap a carrier whatever its α.", "The remaining notes are on the crystal's structure and ground state.", "r²SCAN+rVV10 puts Cu's and Ag's filled d levels too high, so such a compound's gap is typically 0.6 to 1.1 eV too narrow, and can close.", "With spin–orbit coupling a gap in r²SCAN+rVV10 is usually too narrow, so it needn't be nearer the real one than the gap without."], "caution": "Some of these results are doubtful; see the notes after them.", "values": {"electron_frohlich_coupling": null, "electron_polaron_binding_meV": null, "electron_polaron_mass_m_e": null, "hole_frohlich_coupling": null, "hole_polaron_binding_meV": null, "hole_polaron_mass_m_e": null, "mean_longitudinal_polar_phonon_meV": null}, "structure": {"cell": {"a": 6.105, "c": 12.846}, "sites": [["Ag", "2a", 0, 0, 0], ["Au", "2b", 0, 0, 0.5], ["Al", "4d", 0, 0.5, 0.25], ["Te", "8i", 0.2482, 0.2482, 0.3694]], "relaxed_in": "r²SCAN+rVV10", "starting_structure": "a calculated one from the Alexandria database"}, "ground_state": {"method": "r²SCAN+rVV10", "program": "dft", "energy_above_hull_meV_per_atom": 53, "magnetic_order": "none"}, "notes_on_the_results": {"notes": ["A polar vibration is so soft that the coupling depends on small errors in the forces. The lowest polar one lies at 27 cm⁻¹, and its kinetic energy is 47% Te, 40% Au and 10% Al. Adding (2.5 meV)² to the square of each vibration's energy changes the coupling by more than our limit of 8%.", "ε∞ is 8.89 and ε₀ is 11.3, and 1/ε∞ − 1/ε₀, as a mean over directions, is 0.0244. The longitudinal polar modes that screen most lie between 3 and 43 meV. One mean stands for them only roughly. Of all this, only ε∞ counts as a value.", "Electrons, at Γ: the conductivity mass is 0.11, and α uses ⟨√m⟩² = 0.11. Summed over the polar modes, α is 0.24, and with a mean phonon of 20 meV the length √(ħ/2mω) is 41.3 Å. The polaron is bound by 4.7 meV, and its mass is 0.12. None of these numbers for the electrons counts as a value, since they rest on that soft vibration.", "Holes, at Γ: the conductivity mass is 0.45, and α uses ⟨√m⟩² = 0.43, over 2 bands. Summed over the polar modes, α is 0.47, and with a mean phonon of 20 meV the length √(ħ/2mω) is 21.2 Å. The polaron is bound by 9.3 meV, and its mass is 0.49. By direction and band, the masses run from about 0.091 to 3.3 or more, so one mass stands for them only roughly. None of these numbers for the holes counts as a value, since they rest on that soft vibration.", "With so narrow a calculated gap, ε∞ and a light band's mass can be far off, and the polarons' values with them."]}, "run_times": {"this_property": ["r²SCAN+rVV10 finite-difference Γ-point phonons with their ground state (8 atoms, 144 k-points): 1.9 min on 16 vCPUs (Intel Xeon).", "r²SCAN DFPT permittivity and Born charges with their ground state (8 atoms, 144 k-points, further k-points of its own for the field's response): 22 s on 16 vCPUs (AMD EPYC).", "r²SCAN+rVV10 single point with band energies (8 atoms, 5×5×5 k-mesh, bands at 49 k-points): 39 s on 4 vCPUs (Intel Xeon).", "Together these used 40 vCPU-minutes."]}}